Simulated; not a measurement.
{"formula": "Ba2In3Ga4Ge", "space_group": "P-4m2", "property": "optical response and colour of a metal", "method": {"name": "r²SCAN", "program": "dft", "known_error": "In our tests on 21 metals, its reflectance near 633 nm missed the measured one by 4 percentage points in the median, but by 19 to 28 in copper, TiN and AuAl₂, and in an earlier test by 38 in VN."}, "notes": ["The spectrum is that of independent particles, without local fields or spin–orbit coupling. The free electrons' damping isn't calculated, but taken as 0.1 eV. The transitions between bands are smeared by 0.1 eV, and their lifetimes, which would smooth peaks and dips, are left out.", "A reflectance is a flat surface's at normal incidence, and the colour is that of its mirror reflection in daylight. They and ε are means over polarisations. The film is free-standing and has that mean ε, and the sunlight is AM1.5G. The sphere is far smaller than the wavelength, and a value for a range is a mean over photon energy. The dip is the lowest clear local minimum from 390 to 750 nm, and its place is only rough.", "The lowest plasmon is taken as the first energy at which ε₁ rises through zero with an ε₂ under 2, or under 5 if that zero is sharp. The strongest peak of energy loss can lie far higher. Over 8 eV ε₁ often grazes zero, so the plasmon can be many eV wide, and another zero could have counted. Its energy hasn't been tested against measurement."], "values": {"unscreened_plasma_energy_of_free_electrons_eV": 4.79, "least_unscreened_plasma_energy_over_polarisations_eV": 1.99, "polarisation_of_plasmon_and_onset": "across c", "lowest_plasmon_eV": 11.32, "interband_onset_eV": null, "reflectance_percent": {"450 nm": 61, "550 nm": 58, "633 nm": 58, "650 nm": 58}, "permittivity_at_633_nm": {"ε1": -1.5, "ε2": 24}, "dip_in_reflectance": {"wavelength_nm": 540, "reflectance_percent": 58}, "interband_ε2": {"0.5 eV": 43, "0.75 eV": 31, "1 eV": 32, "1.25 eV": 26, "1.5 eV": 27, "2 eV": 23, "3 eV": 16, "5 eV": 4.8}, "plasmonic_quality_−ε1/ε2_at_633_nm": 0.06, "colour_CIELAB": {"L*": 81, "a*": 1, "b*": -2, "C*": 2}, "sunlight_absorbed_by_an_opaque_piece_percent": 38, "daylight_through_a_10_nm_film_percent": 19, "width_of_hyperbolic_range_eV": 0.0, "absorption_of_a_small_sphere_in_water_um2_per_um3": {"400 to 700 nm": 13, "700 to 1350 nm": 4.3}, "mean_interband_ε2_from_800_to_2500_nm": 30}, "structure": {"cell": {"a": 4.816, "c": 11.041}, "sites": [["Ba", "2g", 0, 0.5, 0.2484], ["In", "1a", 0, 0, 0], ["In", "2g", 0, 0.5, 0.6291], ["Ga", "1c", 0.5, 0.5, 0.5], ["Ga", "1d", 0, 0, 0.5], ["Ga", "2g", 0, 0.5, 0.8761], ["Ge", "1b", 0.5, 0.5, 0]], "relaxed_in": "r²SCAN", "starting_structure": "a calculated one from the Alexandria database"}, "ground_state": {"method": "r²SCAN", "program": "dft", "energy_above_hull_meV_per_atom": 55, "magnetic_order": "none"}, "notes_on_the_results": {"notes": ["The free electrons' plasma energy is 4.79 eV (5.7 across c and 2.0 along c). The plasmon is given for light polarised across c, where the crystal conducts best. With the transitions between bands, the lowest plasmon lies at 11.32 eV, where that polarisation's ε₁ rises through zero and ε₂, with the free electrons' part, is 0.34.", "For light polarised across c, the ε₂ of the transitions between bands is already over 1 at 0.3 eV, the lowest energy that is looked at, so no onset is given. A clear window, in which it stays under 1 just above the plasmon, is looked for only where the plasmon lies under 5 eV.", "At 633 nm, by axis, ε is −4.3 + 22i across c and 4.1 + 27i along c. Depending on the polarisation, it reflects 59% across c and 57% along c, a contrast of 3 points by the unrounded values.", "The absorption of a small sphere of it in water has no strong, clear peak between 0.5 and 5 eV, but rises to 99 μm² per μm³ by 5 eV. The sphere's plasmon needs ε₁ near −3.5 and a small ε₂.", "From 0.68 eV to 2.44 eV, ε₁ is negative for one polarisation and positive for another, and that is the widest of several such stretches. But to count as hyperbolic it has to be larger in size than ε₂ in both, and no such range is 0.05 eV wide. Within that stretch it comes nearest at 1.08 eV, where ε is −23 + 37i across c and 22 + 15i along c."]}, "run_times": {"this_property": ["r²SCAN single point with independent-particle optics (10 atoms, 256 k-points, 128-point k-mesh for the optics, 145 bands, k·p interpolation between the k-points): 87 s on 4 vCPUs (AMD EPYC)."]}}